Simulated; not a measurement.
{"formula": "YHSe", "space_group": "P-6m2", "property": "spin–orbit splittings at the band edges", "method": {"name": "r²SCAN with spin–orbit coupling", "program": "dft", "known_error": "In our tests on 11 semiconductors with no atom heavier than tellurium, r²SCAN's split-off energies were typically 5% under the measured ones (in Carrier and Wei, arXiv:cond-mat/0403409), while its gaps are usually too narrow, and its spin splittings have had only one test against measurement (Sakano et al., arXiv:1205.3005)."}, "notes": ["The bands, and so the gap, were made self-consistent with spin–orbit coupling, with no atom moved.", "The remaining notes are on the crystal's structure and ground state.", "The gap in r²SCAN is typically 20 to 30% too narrow, by our tests."], "values": {"r²SCAN_gap_without_the_coupling_eV": 2.07, "r²SCAN_gap_with_the_coupling_eV": 2.06, "valence_top_at": "A", "conduction_bottom_at": "Γ", "valence_spin_splitting_meV": 0, "valence_spin_splitting_coefficient_α_eV_Å": "under 0.05", "conduction_spin_splitting_meV": 0, "conduction_spin_splitting_coefficient_α_eV_Å": "under 0.05"}, "structure": {"cell": {"a": 3.839, "c": 3.919}, "sites": [["Y", "1a", 0, 0, 0], ["H", "1c", "1/3", "2/3", 0], ["Se", "1f", "2/3", "1/3", 0.5]], "relaxed_in": "r²SCAN", "starting_structure": "a calculated one from the Materials Project"}, "ground_state": {"method": "r²SCAN", "program": "dft", "energy_above_hull_meV_per_atom": 0, "magnetic_order": "none"}, "notes_on_the_results": {"notes": ["Without the coupling, neither edge is a threefold level that lies clear of the other bands, so no split-off energy is given.", "Spins at the valence edge: the band's two branches lie within 1 meV of each other. Near A they have no splitting that is linear in k, or one with a coefficient under 0.05 eV Å.", "Spins at the conduction edge: the band's two branches lie within 1 meV of each other. Near Γ they have no splitting that is linear in k, or one with a coefficient under 0.05 eV Å.", "The remaining notes are on the crystal's structure and ground state.", "An estimate puts this formula's other structure higher. It rests on a stored DFT result in the DFT code's r²SCAN+rVV10, shifted by a fit to the scale of the DFT code's r²SCAN. Only the shift depends on a structure that a learned potential relaxed."]}, "run_times": {"this_property": ["r²SCAN+SOC single point with band energies (3 atoms, 6×6×6 k-mesh, with a search for the band edges over many further k-points): 10 s on 4 vCPUs (AMD EPYC)."]}}